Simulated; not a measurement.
{"formula": "NaLaSe4", "space_group": "P4/nbm", "property": "refractive index and optical absorption", "method": {"name": "r²SCAN+rVV10 by independent particles, moved to HSE06's gap, without excitons, local fields, phonons or spin–orbit coupling", "program": "dft", "known_error": "In our tests on 54 crystals with direct gaps over 1.2 eV, it missed the refractive index measured below the gap by 3% on average, while Abbe numbers were about a quarter too high, and absorption near the edge was often only half the measured."}, "notes": ["Local fields, which are strong in a molecule or a molecular ion, would lower the index most along its bonds, and can halve the birefringence. r²SCAN+rVV10 misplaces the f levels of La, so the transitions from or to them are unreliable.", "The onsets share the error of HSE06's gap. In our tests on 150 semiconductors to which it gave 1 to 4 eV, HSE06 missed the measured gap by 0.3 eV on average, and was up to about 1 eV too narrow in ionic ones.", "Coordinates of k are in the reciprocal axes of the conventional cell."], "caution": "The crystal's structure or ground state is in some doubt; see the notes after the results.", "values": {"refractive_index_at_long_wavelengths": 2.67, "electronic_permittivity": 7.1, "refractive_index_at_589_nm": 2.97, "refractive_index_at_589_nm_by_polarisation": {"across c": 3.19, "along c": 2.46}, "birefringence_at_long_wavelengths": 0.533, "birefringence_at_589_nm": 0.737, "abbe_number": null, "onset_of_direct_absorption_at_1_per_μm_eV": 2.31, "onset_above_band_gap_eV": 0.85, "onset_of_direct_absorption_at_10_per_μm_eV": 2.72, "direct_absorption_at_589_nm_per_μm": 0, "efficiency_of_an_ideal_solar_cell_0.5_μm_thick_by_direct_absorption_percent": 9.4}, "structure": {"origin_choice": 2, "cell": {"a": 6.34, "c": 7.645}, "sites": [["Na", "2a", 0.25, 0.25, 0], ["La", "2b", 0.25, 0.25, 0.5], ["Se", "8m", 0.1165, 0.8835, 0.2552]], "relaxed_in": "r²SCAN+rVV10", "starting_structure": "a calculated one, made by putting other elements into a structure from the Materials Project or the Crystallography Open Database and relaxing it with the learned potential PET-OMat"}, "ground_state": {"method": "r²SCAN+rVV10", "program": "dft", "energy_above_hull_meV_per_atom": 14, "magnetic_order": "none"}, "notes_on_the_results": {"notes": ["Every transition is moved up by 0.57 eV, which makes the least direct gap 2.18 eV, as in HSE06. The band gap in HSE06 is 1.46 eV, and without phonons nothing is absorbed between the two.", "The transition across r²SCAN+rVV10's least direct gap, at a point near k = (0.26, 0.26, 0), is weak: its Kane energy 2|p|²/m is 0.03 eV, as a mean over polarisations (0.05 across c and 0.00 along c). The first transition at that point whose mean Kane energy is 1 eV or more lies 1.46 eV higher.", "Some polarisation reaches 1 per μm at 2.28 eV, and at 2.54 eV all of them do, a spread of 0.25 eV. By axis, it is first reached at 2.28 eV across c and 2.54 eV along c.", "Up to 9 eV, the mean ε₂, smoothed by 0.1 eV, has peaks of 12 at 4.3 eV, 9.4 at 6.9 eV and 5.4 at 8.5 eV.", "The mean index rises by 0.3667 from 656 to 486 nm, for an Abbe number of 5.4, which doesn't count, since the crystal absorbs at or near those wavelengths.", "Sunlight (AM1.5G) offers 30.4 mA/cm² above the band gap of 1.46 eV, of which a film 500 nm thick on a mirror, with no reflection at its front, absorbs 9.0 by direct transitions. With only the radiative loss of a perfect absorber with that gap, a film's efficiency would be 9.4%. With so indirect a gap a real film also absorbs with a phonon's help, as silicon does, and could be far more efficient.", "The remaining notes are on the crystal's structure and ground state.", "At its size, the gap in r²SCAN+rVV10 is typically 20 to 40% too narrow, by our tests, and can be under half the real one."]}, "run_times": {"this_property": ["HSE06 single point with band energies (12 atoms, 54 k-points, bands at 7 k-points): 33 s on 16 vCPUs (AMD EPYC).", "r²SCAN+rVV10 single point with independent-particle optics (12 atoms, 64 k-points, 164 bands, k·p interpolation between the k-points): 2.9 min on 4 vCPUs (Intel Xeon).", "r²SCAN+rVV10 single point with independent-particle optics (12 atoms, 64 k-points, 1 k-point for the optics, 46 empty bands): 34 s on 4 vCPUs (Intel Xeon).", "Together these used 23 vCPU-minutes."]}}